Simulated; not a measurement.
{"formula": "Y6RuGa2", "space_group": "P-62m", "property": "Mössbauer parameters", "of": {"nucleus": "99Ru"}, "method": {"name": "r²SCAN", "program": "dft", "known_error": "In our tests its isomer shifts missed 11 measured ones by 0.06 mm/s on average, of a range of 1.9."}, "notes": ["The parameters are for atoms at rest. Velocities are for the γ ray of 89.4 keV. The coupling is eQVzz, for the excited level's tabulated quadrupole moment Q of +231 mb (Stone, IAEA, INDC(NDS)-0833, 2021).", "The isomer shift is against Ru metal, from the density at the nucleus by a straight line that is fitted to the measured shifts of 11 sites. Four of those are complex ions, which we calculated in salts of our own choice. We haven't compared this nucleus's calculated couplings with measured ones."], "structure": {"cell": {"a": 7.819, "c": 4.365}, "sites": [["Y", "3f", 0.4127, 0, 0], ["Y", "3g", 0.7512, 0, 0.5], ["Ru", "1a", 0, 0, 0], ["Ga", "2d", "1/3", "2/3", 0.5]], "relaxed_in": "r²SCAN", "starting_structure": "a calculated one from the Alexandria database"}, "values": {"sites": {"Ru": {"isomer_shift_mm_per_s": 0.12, "quadrupole_coupling_mm_per_s": 0.35, "Vzz_1e21_V_per_m2": 4.52, "asymmetry": 0, "Vzz_axis": "along c"}}}, "ground_state": {"method": "r²SCAN", "program": "dft", "energy_above_hull_meV_per_atom": 51, "magnetic_order": "none"}, "notes_on_the_results": {"notes": ["By Löwdin's projections, Ru's d orbitals hold 7.54 electrons, and dxy + dx²−y² − (dxz + dyz)/2 − dz² is −0.07, with z along the axis of Vzz. These counts move charge from anions to cations, so they compare only between sites with like neighbours, and to about 0.03 electron. A positive imbalance makes Vzz more positive, but uneven p orbitals, which aren't counted, often outweigh it."]}, "run_times": {"this_property": ["r²SCAN single point with electric field gradients (9 atoms, 2,299 k-points): 23 s on 16 vCPUs (AMD EPYC).", "r²SCAN single point with electric field gradients (9 atoms, 960 k-points): 34 s on 4 vCPUs (AMD EPYC).", "r²SCAN single point (9 atoms, 539 k-points): 32 s on 4 vCPUs (AMD EPYC).", "Together these used 11 vCPU-minutes."]}}